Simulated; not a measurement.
{"material": "amorphous In₈₃Si₁₇ oxide", "nominal_atomic_percent": {"In": 32.11, "O": 61.32, "Si": 6.58}, "how_its_cells_were_made": "The learned potential PET-MAD-S 1.6 cooled 6 melts of about 100 atoms (starting temperature 3100 to 3600 K) at 73 to 230 K/ps, with its pressure corrected to DFT's, to 45% of their starting temperature, and then to 300 K in a few ps. VASP, in r²SCAN+rVV10 without spin, then relaxed each glass's atoms and volume at 0 K. Springs kept the hot anions from pairing. So fast a quench leaves more disorder than a real glass has, and the composition may really crystallise or unmix.", "cell": "Number 3 of 6. One cell's values scatter about the glass's.", "atoms_in_the_cell": {"In": 32, "O": 62, "Si": 7}, "structure": {"method": "A learned potential's quench, last relaxed in r²SCAN+rVV10 by our DFT code.", "cubic_cell_side_angstrom": 11.064, "positions_angstrom": {"In": [[0.41, 4.93, 10.07], [8.58, 6.81, 10.27], [6.52, 7.88, 4.21], [3.41, 7.17, 4.71], [3.95, 1.71, 7.16], [10.41, 10.09, 10.7], [8.62, 0.72, 2.09], [1.44, 7.74, 11.05], [11.03, 11.06, 6.96], [6.69, 3.11, 2.19], [8.68, 9.96, 4.83], [4.88, 7.96, 9.7], [2.12, 9.04, 7.87], [5.22, 5.45, 6.74], [6.1, 0.79, 10.23], [9.53, 2.45, 4.55], [2.53, 0.36, 9.74], [7.11, 9.38, 0.83], [3.83, 1.56, 1.76], [7.01, 2.5, 6.96], [1.62, 1.98, 4.74], [9.57, 7.9, 2.24], [0.27, 7.65, 5.55], [0.87, 2.1, 0.87], [5.77, 9.71, 7.09], [5.6, 0.6, 4.33], [0.58, 5.25, 3.69], [3.91, 9.49, 1.6], [0.53, 10.47, 2.84], [5.78, 6.41, 1.53], [9.38, 4.98, 6.96], [0.95, 2.87, 7.9]], "O": [[1.84, 5.59, 0.5], [8.27, 5.12, 0.46], [6.49, 9.84, 5.05], [5.23, 7.34, 5.72], [2.54, 9.69, 3.27], [3.55, 0.5, 5.06], [1.23, 9.65, 9.88], [6.55, 7.36, 10.87], [10.3, 8.82, 4.05], [2.45, 2.88, 6.4], [10.95, 1.96, 6.25], [5.37, 9.89, 10.97], [1.98, 4.66, 8.64], [8.95, 8.65, 0.19], [4.48, 2.68, 3.57], [2.02, 0.24, 7.66], [1.74, 1.35, 2.73], [2.22, 6.54, 6.58], [2.79, 0.09, 0.68], [4.13, 9.37, 8.34], [4.55, 5.14, 0.5], [0.26, 8.87, 1.42], [1.11, 1.96, 9.81], [8.76, 0.11, 6.62], [0.19, 9.0, 7.04], [10.1, 5.76, 2.33], [4.77, 7.76, 2.91], [8.19, 8.01, 5.85], [7.88, 1.76, 8.65], [9.83, 10.94, 8.88], [3.49, 7.95, 0.28], [10.37, 4.07, 8.48], [4.37, 1.21, 9.14], [7.07, 10.44, 8.65], [8.99, 6.87, 8.2], [10.65, 6.71, 10.58], [2.75, 3.14, 0.75], [7.85, 0.28, 0.25], [4.19, 6.21, 8.39], [8.12, 9.77, 2.67], [10.58, 0.5, 1.16], [10.5, 5.77, 5.45], [7.53, 7.19, 2.54], [6.54, 7.95, 8.05], [2.91, 9.02, 5.77], [5.81, 4.81, 3.03], [7.31, 5.7, 6.81], [8.4, 3.47, 5.85], [1.09, 10.87, 4.99], [1.92, 7.26, 9.02], [4.04, 5.03, 5.0], [9.83, 0.52, 3.84], [5.26, 3.46, 7.2], [5.77, 0.85, 6.46], [7.31, 1.64, 3.62], [1.51, 7.03, 3.91], [8.78, 3.34, 2.36], [5.04, 11.01, 2.48], [10.66, 3.78, 0.61], [5.63, 2.19, 0.74], [0.24, 3.3, 3.8], [3.09, 4.81, 2.69]], "Si": [[2.61, 10.26, 4.79], [7.72, 7.25, 7.22], [9.45, 4.54, 1.42], [3.09, 4.71, 0.99], [4.35, 4.3, 3.62], [8.38, 0.25, 8.25], [2.57, 6.09, 8.1]]}}, "density": {"method": "The volume that VASP's r²SCAN+rVV10 gave after the learned potential's quench.", "known_error": "It was 4% from the measured density (root mean square) in 45 oxide glasses and dense films.", "g_per_cm3": 5.96}, "thermal_conductivity": {"method": "Calculated by the harmonic theory of Allen and Feldman, in r²SCAN+rVV10 without spin, by our plane-wave PAW DFT code. That relaxed the cell's atoms again at its volume, to 0.003 eV/Å, and found its force constants by perturbation theory, at 500 eV and Γ. They were interpolated to 4×4×4 wavevectors, with the long-ranged forces of the Born charges. A mode's diffusivity sums its couplings to the others by the heat flux, and we gave that sum's delta function a Gaussian's standard deviation of 1.1 meV, which is four spacings of the lower half of the modes. The modes have Bose–Einstein statistics, and the structure is frozen at every temperature. Anharmonicity, the long free paths of sound waves, any electrons' heat and a film's interfaces are left out.", "known_error": "It usually reads low, and it failed its check on films. For about 55 bulk oxide glasses at room temperature, it gave a median 0.8 of the measured value, and 0.65 to 1.1 for eight in ten. About a quarter of those were measured as diffusivities, which we multiplied by our own heat capacities. For 19 oxide and nitride films the median was 0.8 too, but that range was 0.5 to 1.6, and it predicted the changes between one laboratory's films no better than assuming none. In–Zn and In–Ga–Zn oxides read 0.45 to 0.75, and no oxide of Hf or Zr could be checked. Other temperatures are nearly unchecked, and the cold values can be much lower still, as Si₃N₄'s was at 100 K.", "at_300_k_w_per_m_k": 0.662, "along_x_y_and_z_at_300_k_w_per_m_k": [0.673, 0.651, 0.662], "by_temperature_w_per_m_k": {"100 K": 0.395, "150 K": 0.504, "200 K": 0.577, "250 K": 0.627, "300 K": 0.662, "400 K": 0.704, "500 K": 0.727, "600 K": 0.741}}, "dielectric_response": {"method": "Perturbation theory in r²SCAN+rVV10 by our DFT code, on a shifted 2×2×2 mesh, with the ions' part from the harmonic modes at Γ. One soft mode can dominate that part in a cell.", "known_error": "These weren't themselves checked against measurements. In 356 oxide cells both constants were a median 2% above those of a method in VASP, whose static constant erred by about 25% against measured oxides. That one was 1.6 to 1.8 times too high for five of nine films with much La or Zr, and only 0.4 to 0.6 of the four highest measured constants, those of Nb₂O₅, SrTa₂O₆, LaLuO₃ and a bismuth borate.", "electronic_dielectric_constant": 3.93, "static_dielectric_constant": 14.4, "mean_born_charges_e": {"In": 3.22, "O": -2.02, "Si": 3.16}}, "notes_on_the_results": {"remarks": ["2 of the 6 melts showed Bragg peaks at first, and ended amorphous only when cooled again, faster."]}, "run_times": ["r²SCAN+rVV10 relaxation, perturbation theory with a field and Allen–Feldman sums in our DFT code (101 atoms): 534 s on 16 vCPUs (AMD EPYC)."]}